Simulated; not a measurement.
{"formula": "Ba3OS2", "space_group": "P-3m1", "property": "surface energy and band edges", "of": {"face": "(1 0 -1 2)", "termination": "Ba, with S at 0.09 Å beneath it as cut"}, "method": {"name": "r²SCAN+rVV10 on a slab, with HSE06 for the band edges that are marked so", "program": "dft", "known_error": "In our tests on ten faces, ionisation energies were on average 0.4 eV off in HSE06 and 0.8 in r²SCAN, and up to 1.1 and 1.7 too low (MgO), and seven faces' affinities 0.3 and 0.4 eV off on average, and up to 0.9 and 1.2; the surface energy is untested."}, "notes": ["The band edges are the crystal's own, and leave out the face's states in the gap.", "The cut breaks 7.2 Ba–S (3.14 Å) and 3.6 Ba–O (2.87 Å) bonds per nm², for the two new faces together.", "The slab is bare and stoichiometric. A learned potential (PET-OMat) chose its cut and starting positions, from which r²SCAN+rVV10 relaxed it, with its middle held. A reconstruction may have been missed.", "The remaining notes are on the crystal's structure and ground state.", "The gap in r²SCAN+rVV10 is typically 20 to 30% too narrow, by our tests."], "values": {"surface_energy_J_per_m2": 0.44, "ionisation_energy_eV": 4.3, "electron_affinity_eV": 1.9, "ionisation_energy_hse06_eV": 4.65, "electron_affinity_hse06_eV": 1.59, "gap_at_face_eV": 2.18, "filled_surface_states_above_valence_top_eV": 0.21, "tensile_surface_stress_averaged_over_directions_N_per_m": 0.8, "outer_atoms_move_out_from_slab_middle_A": {"Ba": -0.15}}, "structure": {"cell": {"a": 4.292, "c": 10.61}, "sites": [["Ba", "1a", 0, 0, 0], ["Ba", "2d", "1/3", "2/3", 0.3632], ["O", "1b", 0, 0, 0.5], ["S", "2d", "1/3", "2/3", 0.8182]], "relaxed_in": "r²SCAN+rVV10", "starting_structure": "a calculated one from the Open Quantum Materials Database", "slab": {"atoms": 42, "thickness_A": 21.3, "surface_cell": {"a": 4.29, "b": 12.96, "gamma": 90.0}}}, "ground_state": {"method": "r²SCAN+rVV10", "program": "dft", "energy_above_hull_meV_per_atom": 77, "magnetic_order": "none"}, "run_times": {"this_property": ["The learned potential PET-OMat, first guess at the structure, which DFT may not use (6 atoms): 9 s on 4 vCPUs (AMD EPYC).", "The learned potential PET-OMat, screening and relaxations of candidate slabs, 3 runs (at most 128 atoms): from 45 s (1 face) to 3.0 min (13 faces) on 16 vCPUs, summing to 5.0 min.", "r²SCAN+rVV10 relaxation in a fixed cell, 8 runs (cell with vacuum): from 27 s (30 atoms, 8 k-points, 6 steps) to 4.2 min (72 atoms, 4 k-points, 8 steps) on 16 vCPUs, summing to 14 min.", "r²SCAN+rVV10 single point, 11 runs (cell with vacuum): from 18 s (60 atoms, 2 k-points) to 2.4 min (72 atoms, 6 k-points) on 16 vCPUs (Intel Xeon), summing to 11 min.", "r²SCAN+rVV10 single point, 4 runs: from 9 s (6 atoms, 80 k-points) to 23 s (30 atoms, 3 k-points, cell with vacuum) on 4 vCPUs (Intel Xeon), summing to 62 s.", "r²SCAN+rVV10 single point with band energies, 4 runs (cell with vacuum): from 1.8 min (42 atoms, 10 k-points, bands at 21 k-points) to 6.0 min (72 atoms, 6 k-points, bands at 17 k-points) on 16 vCPUs (Intel Xeon), summing to 13 min.", "r²SCAN+rVV10 single point with band energies, 2 runs (6 atoms, bands at 1 k-point): 5 s (81 k-points) and 5 s (50 k-points) on 4 vCPUs (Intel Xeon).", "HSE06 single point with band energies (6 atoms, 81 k-points, bands at 1 k-point): 19 s on 16 vCPUs (Intel Xeon).", "HSE06 single point, 4 runs (cell with vacuum): from 56 s (30 atoms, 3 k-points) to 2.9 min (60 atoms, 2 k-points) on 16 vCPUs (Intel Xeon), summing to 8.7 min.", "Together these used 14 vCPU-hours.", "These runs were for 4 cuts of its faces together."]}}